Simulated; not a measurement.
{"property": "migration barrier of a dopant or an impurity", "host": "TaC", "host_structure": "rock-salt", "guest": "Zr", "defect": "Zr on a site of Ta, paired with a vacancy of Ta", "definition": "The highest point of the lowest path that was found on which the guest can travel without end in at least one direction, counted from the defect's lowest form (a form is a relaxed local minimum). As for diffusion in equilibrium, the path needn't pass through that form, though a guest that starts there has to get out of it first. Only paths on which the vacancy stays within 4.5 Å of the guest's site count, so the path has any way that the vacancy needs round the guest as well as their exchange. At most one host atom may be on a site of another element, and it has to stay near the guest. It leaves out the energy to form the vacancy.", "method": "Plane-wave PAW DFT in our DFT code, on the host's r²SCAN lattice, with the supercell fixed and all atoms free. Forms were relaxed from many starts and joined by climbing-image elastic bands, in r²SCAN at 420 eV, in 128 sites with 2×2×2 k-points. In all it took 24 relaxations and 27 bands in r²SCAN. r²SCAN's barrier is from single points on the deciding structures, at 520 eV with 4×4×4 k-points. It has no spin polarisation. There is no zero-point, thermal, spin–orbit or added dispersion term.", "known_errors": "r²SCAN missed 10 measured activation energies of solutes in Cu and Al by 0.23 eV on average (at worst 0.56 too low). No other host was checked. The search can miss a lower form or path. A second one, with other random starts and twice the effort, moved 3 of 97 barriers by over 0.1 eV. VASP, on the same structures, came within 0.02 eV of 18 r²SCAN barriers of closed-shell defects in hosts with a gap, on average, and 0.11 at worst.", "migration_barrier_eV": {"r2SCAN": 5.38}, "r2SCAN_barrier_is_for_travel": "in all three dimensions", "highest_hop_in_which_the_guest_moves": {"top_over_the_lowest_form_eV": {"r2SCAN": 5.2}, "top_over_its_own_lower_end_in_r2SCAN_as_relaxed_eV": 4.99}, "directions": {"about": "These are r²SCAN's as relaxed, and those by extent count from form A. Directions and planes are in the conventional cell, and stand for their equivalents, which together may span more dimensions than one path does. All but the lowest had a lighter search, and so are upper bounds.", "r2SCAN_barriers_by_extent_of_travel_eV": {"in all three dimensions": 5.22}}, "path": {"about": "Structures and energies here are r²SCAN's as relaxed, before the final single points, and energies count from form A. A letter stands for all of a form's copies by symmetry, and a hop may be taken either way. Up to five of the lowest forms are listed, with those on the path. Other atoms than those named may lie well off their sites.", "forms": {"A": {"r2SCAN_energy_eV": 0.0, "is": "Zr on a site of Ta, with a site of Ta empty 4.5 Å from its own. Nearest to the guest are 6 C at 2.25 to 2.28 Å."}, "B": {"r2SCAN_energy_eV": 0.04, "is": "Zr on a site of Ta, with a site of Ta empty 3.2 Å from its own. Nearest to the guest are 6 C at 2.25 to 2.31 Å."}, "C": {"r2SCAN_energy_eV": 2.17, "is": "Zr on a site of Ta, with a site of Ta empty 3.2 Å from its own. Nearest to the guest are 6 C at 2.28 to 2.36 Å."}, "D": {"r2SCAN_energy_eV": 2.36, "is": "Zr on a site of Ta, with a site of Ta empty 4.5 Å from its own. Nearest to the guest are 5 C at 2.25 to 2.29 Å."}, "E": {"r2SCAN_energy_eV": 2.5, "is": "Zr on a site of Ta, with a site of Ta empty 3.2 Å from its own. Nearest to the guest are 7 C at 2.23 to 2.35 Å."}}, "hops": [{"hop": 1, "between": ["B", "B"], "largest_moves": "Ta by 3.0 Å", "r2SCAN_energies_along_it_eV": [0.04, 0.64, 2.46, 4.47, 5.22, 4.29, 2.39, 0.61, 0.04], "is_the_highest": true}, {"hop": 2, "between": ["B", "B"], "largest_moves": "Zr by 3.0 Å", "r2SCAN_energies_along_it_eV": [0.04, 0.6, 2.25, 4.11, 5.03, 4.08, 2.2, 0.57, 0.05]}], "a_sequence_of_hops_that_repeats": [1, 2], "at_the_highest_saddle": "Nearest to the guest are 6 C at 2.26 to 2.29 Å.", "r2SCAN_top_of_the_lowest_path_found_that_passes_through_A_as_relaxed_eV": 5.38}, "r2SCAN_as_relaxed_by_sites_in_the_supercell_eV": {"128": 5.21}, "structures": {"about": "The cells are the host's r²SCAN ones. The atoms are those within 4.5 Å of the guest, in Å from it, as r²SCAN relaxed them. The saddle needn't lie beside the lowest form.", "space_group": "Fm-3m (225)", "conventional_cell_ang": [[4.462, 0.0, 0.0], [0.0, 4.462, 0.0], [0.0, 0.0, 4.462]], "supercell_ang": [[0.0, 8.924, 8.924], [8.924, 0.0, 8.924], [8.924, 8.924, 0.0]], "lowest_form": ["Zr 0.00 0.00 0.00", "C 0.00 0.00 -2.25", "C 2.28 0.00 0.05", "C 0.00 2.28 0.05", "C 0.00 -2.28 0.04", "C -2.28 0.00 0.04", "C 0.00 0.00 2.28", "Ta 0.00 -2.23 -2.21", "Ta 2.23 0.00 -2.21", "Ta -2.23 0.00 -2.21", "Ta 0.01 2.23 -2.21", "Ta 2.23 -2.24 0.04", "Ta 2.24 2.24 0.03", "Ta -2.24 -2.24 0.04", "Ta -2.24 2.24 0.04", "Ta -0.01 -2.18 2.33", "Ta 0.00 2.18 2.34", "Ta 2.18 0.00 2.34", "Ta -2.18 -0.01 2.33", "C 2.24 2.24 -2.19", "C -2.24 -2.24 -2.19", "C 2.24 -2.24 -2.19", "C -2.24 2.24 -2.19", "C 2.23 2.23 2.27", "C 2.23 -2.23 2.27", "C -2.23 2.23 2.27", "C -2.23 -2.23 2.28", "Ta 0.00 0.00 -4.44", "Ta 4.48 0.00 0.04", "Ta 0.00 4.48 0.04", "Ta 0.00 -4.48 0.04", "Ta -4.48 0.00 0.04"], "highest_saddle": ["Zr 0.00 0.00 0.00", "C 0.02 -0.01 -2.26", "C 2.27 -0.01 -0.02", "C -0.01 -2.28 0.01", "C -0.25 2.26 0.26", "C -2.29 -0.02 0.01", "C 0.00 -0.02 2.29", "Ta 1.11 2.63 -1.14", "Ta 2.24 0.05 2.18", "Ta -2.18 0.05 -2.25", "Ta 2.22 -0.03 -2.22", "Ta 0.00 -2.24 2.26", "Ta 0.04 2.19 2.31", "Ta -2.25 -2.26 0.01", "Ta -2.25 -0.04 2.26", "Ta -2.31 2.21 -0.03", "Ta 2.23 -2.29 0.00", "Ta 0.00 -2.30 -2.23", "C -2.22 -2.24 -2.23", "C 2.23 -2.24 2.22", "C -2.28 2.21 -2.22", "C 2.22 2.21 2.28", "C 2.24 -2.24 -2.24", "C -2.24 -2.26 2.24", "C -2.27 2.21 2.27", "C 2.48 2.17 -2.48", "Ta 0.00 0.06 -4.43", "Ta 4.43 0.05 0.00", "Ta -0.03 -4.47 0.03", "Ta -4.50 -0.01 0.00"]}, "warnings_in_any_run_including_those_set_aside": {"cutoff_below_recommended": "The cutoff of 420 eV is below the recommended 500 eV.", "neb_end_point": "The last end point has a residual force of 0.173 eV/Å, so the barrier from this end point is underestimated.", "neb_electronic_states": "The barrier may be based on energies from two different electronic states."}, "run_times": ["a stretch of the search, which is many r²SCAN relaxations and elastic bands, in our DFT code, 5 runs (127 atoms): 2,014 to 8,202 s each on 16 vCPUs (AMD EPYC).", "r²SCAN single point, at the higher cutoff and on the finer mesh, in our DFT code, 5 runs (127 atoms): 379 to 460 s each on 16 vCPUs (AMD EPYC)."]}